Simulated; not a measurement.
{"formula": "MgNi9Ge2", "space_group": "P4/mmm", "property": "electric field gradients and quadrupole couplings", "method": {"name": "r²SCAN", "program": "our DFT code", "known_error": "In our tests on 74 crystals, none a known magnet or with a U, 83 quadrupole couplings lay typically 10% from the measured ones, but small ones can be far off, and in four salts with nearly degenerate d orbitals Fe's Mössbauer splittings were mostly 1.6 to 3 times too large."}, "notes": ["The gradients are for atoms at rest. Vzz is the tensor's principal value of largest size. A coupling is the size of eQVzz/h, for the isotope's tabulated quadrupole moment Q (Stone, IAEA, INDC(NDS)-0833, 2021). A site's number counts its element's sites in the structure's order.", "The gradient at Ni1, Ni2, Ni3 and Ni4 is less sure than the known error says. In our repeats of gradients over 0.3 × 10²¹ V/m² that passed our other checks, our DFT code's and VASP's sizes differed by over a quarter at 17 of 48 sites of Ni and 12 of 44 of Ir, against 4% of all others.", "The gradients are those of the magnetic state, whose order, uneven filling of the orbitals or slight distortion can give a site a gradient or an asymmetry that the structure's symmetry forbids. Where it makes a site's atoms differ, the largest is given. An NQR line leaves out the hyperfine field of that order, which would split it.", "The remaining notes are on the crystal's structure and ground state.", "r²SCAN can give a metal moments that are too large, or that the real one lacks, and can choose the wrong order."], "caution": "Some of these results are doubtful; see the notes after them.", "structure": {"cell": {"a": 3.56, "c": 10.66}, "sites": [["Mg", "1a", 0, 0, 0], ["Ni", "1c", 0.5, 0.5, 0], ["Ni", "2e", 0, 0.5, 0.5], ["Ni", "2h", 0.5, 0.5, 0.3376], ["Ni", "4i", 0, 0.5, 0.1732], ["Ge", "2g", 0, 0, 0.3334]], "relaxed_in": "r²SCAN", "starting_structure": "a calculated one from the Alexandria database"}, "values": {"sites": {"Mg": {"Vzz_1e21_V_per_m2": 0.19, "asymmetry": 0.0, "Vzz_axis": "along c", "isotope": "25Mg", "quadrupole_coupling_size_MHz": 0.937, "highest_NQR_line_MHz": 0.281}, "Ni1": {"Vzz_1e21_V_per_m2": 0.4, "asymmetry": 0.0, "isotope": "61Ni", "quadrupole_coupling_size_MHz": 1.55, "highest_NQR_line_MHz": 0.777}, "Ni2": {"Vzz_1e21_V_per_m2": -4.39, "asymmetry": 0.07, "isotope": "61Ni", "quadrupole_coupling_size_MHz": 17.2, "highest_NQR_line_MHz": 8.61}, "Ni3": {"Vzz_1e21_V_per_m2": -4.01, "asymmetry": 0.0, "isotope": "61Ni", "quadrupole_coupling_size_MHz": 15.7, "highest_NQR_line_MHz": 7.85}, "Ni4": {"Vzz_1e21_V_per_m2": -1.73, "asymmetry": 0.15, "isotope": "61Ni", "quadrupole_coupling_size_MHz": 6.79, "highest_NQR_line_MHz": 3.41}, "Ge": {"Vzz_1e21_V_per_m2": -0.03}}}, "ground_state": {"method": "r²SCAN", "program": "our DFT code", "energy_above_hull_meV_per_atom": 39, "magnetic_order": "ferromagnetic", "kind_of_order_is_decided_in_this_method": false}, "notes_on_the_results": {"notes": ["At Ni1, Ni2, Ni3, Ni4 and Ge, a coarser mesh of k-points may change the gradient by up to a quarter, or by 0.04 × 10²¹ V/m² where it is small.", "At Ge the asymmetry comes out as 0.00, and 73Ge's coupling and highest NQR line as 0.161 and 0.027 MHz. Only Vzz is given as a value, and it shows only that the gradient is near zero, since in a metal so small a one may be mostly the k-mesh's noise.", "The remaining notes are on the crystal's structure and ground state.", "The magnetic order is undecided, since the lowest states are too close to rank with confidence."]}, "run_times": {"this_property": ["Our DFT code, r²SCAN single point with electric field gradients, 2 runs (12 atoms, spin-polarised): 72 s (1,296 k-points) and 75 s (726 k-points) on 16 vCPUs."]}}